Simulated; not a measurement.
{"formula": "SrRu2O8", "space_group": "R-3", "property": "vacancy", "of": {"defect": "Sr vacancy", "charge": 0}, "method": {"name": "r²SCAN supercell, relaxed in a fixed cell", "program": "dft", "known_error": "In 25 pure metals the vacancy's energy was 0.3 eV from the measured one on average and up to 1.1 eV off; no alloy or metallic compound was checked, and of magnetic compounds only two oxides, whose O vacancies were 0.3 and 0.9 eV too high."}, "notes": ["It is in a ferromagnetic supercell of 88 atoms that repeats every 11.6 Å.", "In the compound the chemical potential of Sr is at most its element's, and wherever it is lower, the vacancy costs less by as much.", "The remaining notes are on the crystal's structure and ground state.", "Without a U, r²SCAN can turn an insulating oxide or halide with moments into a metal.", "r²SCAN can give a metal moments that are too large, or that the real one lacks, and can choose the wrong order."], "caution": "The crystal's structure or ground state is in some doubt; see the notes after the results.", "values": {"formation_energy_with_its_atom_put_in_its_element_eV": 7.9, "the_same_with_no_atom_moved_eV": 8.19, "element_as": "fcc Sr (space group Fm-3m, ferromagnetic in r²SCAN, unlike the real metal; the moments lower that metal by about 8 meV per Sr atom)", "change_of_net_moment_muB": -2.0}, "structure": {"cell": {"a": 6.955, "c": 12.511}, "sites": [["Sr", "3a", 0, 0, 0], ["Ru", "6c", 0, 0, 0.3394], ["O", "6c", 0, 0, 0.202], ["O", "18f", 0.0586, 0.2556, 0.6119]], "relaxed_in": "r²SCAN", "starting_structure": "a calculated one from the Alexandria database"}, "ground_state": {"method": "r²SCAN", "program": "dft", "energy_above_hull_meV_per_atom": 84, "magnetic_order": "ferromagnetic"}, "notes_on_the_results": {"notes": ["Relaxing moves the nearest atoms: 8 O by 0.08 Å outwards on average.", "A learned potential (PET-OMat) gave DFT its first guess, and found no other low minimum by pushing the atoms around this vacancy.", "The remaining notes are on the crystal's structure and ground state.", "The crystal's relaxation began in space group C2/c with 22 atoms in the primitive cell, and didn't keep that symmetry, though it ended within 0.03 Å of some that it had lacked.", "The ground state leaves out spin–orbit coupling, which is strong on Ru, and can change or remove the moments, and with them the order and any gap."]}, "run_times": {"this_property": ["The learned potential PET-OMat, relaxations of a supercell with a vacancy (87 atoms, 1 defect position): 2.3 min on 16 vCPUs (Intel Xeon).", "r²SCAN relaxation in a fixed cell, 2 runs (12 k-points, spin-polarised): 3.3 min (87 atoms, 4 steps) and 3.8 min (88 atoms, 5 steps) on 16 vCPUs (Intel Xeon).", "r²SCAN single point, 2 runs (spin-polarised): 97 s (44 atoms, 250 k-points) and 2.6 min (87 atoms, 12 k-points) on 16 vCPUs.", "r²SCAN single point (44 atoms, 24 k-points, spin-polarised): 59 s on 4 vCPUs (Intel Xeon 6975P-C).", "r²SCAN single point (87 atoms, 5×5×5 k-mesh, spin-polarised): 12 min on 32 vCPUs (Intel Xeon).", "Together these used 10 vCPU-hours.", "Its runs, timed or not, include those on the perfect crystal, but not any shared ones behind its element's energy."]}}